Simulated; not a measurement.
{"formula": "Bi2Mo3O12", "space_group": "P2_1/c", "property": "point defect", "of": {"defect": "interstitial H"}, "method": {"name": "DD-RSH-CAM supercell at one k-point, with the atoms held where r²SCAN left them after a search in PBEsol, and corrected for its size", "program": "VASP 6.6.1, with our DFT code for the band gap and the permittivities, and pydefect 0.10.1 for the correction", "known_error": "Hydrogen's levels were 0.13 eV from measured ones on average in eight semiconductors, though in wide gaps it came out deep where a shallow state is also seen."}, "notes": ["Charges from +1 to −1 were calculated, in a supercell of 136 atoms whose images lie 12.0 Å apart. There, at one mean-value k-point, away from Γ, VASP relaxed eleven defect structures with PBEsol, and then, with r²SCAN, the best at each charge that the defect held. A relaxation stops, often at its first step in the second functional, once it is predicted to gain under 4 meV more in the first or 8 meV in the second, and that gain is counted. One that runs out of steps may have up to 50 meV left. The size correction (after Kumagai and Oba) uses a static permittivity of 18 to 37 by axis.", "Only its likeliest places were calculated, so a lower one may have been missed. Only the nearest neighbours are listed, so longer bonds may be left out.", "The remaining notes are on the crystal's structure and ground state.", "With spin–orbit coupling a gap in r²SCAN is usually too narrow, so it needn't be nearer the real one than the gap without."], "caution": "Some of these results are doubtful; see the notes after them.", "values": {"host_band_gap_eV": 4.48, "stable_charges": [1, 0], "transition_levels": [{"charges": "+1/0", "above_valence_band_eV": 3.22, "below_conduction_band_eV": 1.25}]}, "structure": {"cell": {"a": 7.709, "b": 11.463, "c": 11.951, "beta": 114.61}, "sites": [["Bi", "4e", 0.09, 0.1294, 0.4181], ["Bi", "4e", 0.2634, 0.6329, 0.7562], ["Mo", "4e", 0.0435, 0.6139, 0.4191], ["Mo", "4e", 0.2601, 0.1321, 0.8006], ["Mo", "4e", 0.4241, 0.6501, 0.1073], ["O", "4e", 0.0444, 0.2087, 0.8007], ["O", "4e", 0.0606, 0.0542, 0.2394], ["O", "4e", 0.1276, 0.2108, 0.0783], ["O", "4e", 0.1345, 0.5493, 0.5777], ["O", "4e", 0.1564, 0.0584, 0.6603], ["O", "4e", 0.2219, 0.6962, 0.1489], ["O", "4e", 0.2319, 0.7043, 0.4328], ["O", "4e", 0.2962, 0.5606, 0.9791], ["O", "4e", 0.3035, 0.0289, 0.9111], ["O", "4e", 0.3754, 0.2069, 0.4284], ["O", "4e", 0.4568, 0.0503, 0.2799], ["O", "4e", 0.4881, 0.185, 0.7973]], "relaxed_in": "r²SCAN", "starting_structure": "a calculated one from the Materials Project"}, "ground_state": {"method": "r²SCAN", "program": "our DFT code", "energy_above_hull_meV_per_atom": 0, "magnetic_order": "none"}, "notes_on_the_results": {"notes": ["VASP then ran DD-RSH-CAM on three of the defect's structures and on the perfect cell, with the atoms held. Those are the states that were stable in r²SCAN or might become so, and the hybrid hasn't tested any other charge. The valence-band top is the perfect cell's highest level, moved by r²SCAN's step from its k-point to the true top, and the gap of 4.5 eV is DD-RSH-CAM's by our DFT code. These values leave out spin–orbit coupling, which narrows the ground state's gap by 0.17 eV. DD-RSH-CAM's share of exact exchange falls from 100% at short range to 20% at long range, which is the inverse of the crystal's electronic permittivity, and is half way between at 0.4 Å. Where a band edge is made of d levels whose shell isn't full, DD-RSH-CAM's gap can be far too wide: by 1 to 3 eV in the monoxides from MnO to NiO (Liu et al., 2020, J. Phys.: Condens. Matter 32, 015502). In our tests it is 0.7 eV too wide in TiO₂, whose shell is empty, and in LiCoO₂, whose cobalt has no moment, it is 6.5 eV where HSE06 gives 4.2.", "As the Fermi level rises through the gap, the defect's charge goes from +1 to 0. (+1/0) lies 3.22 eV above the valence-band top and 1.25 eV below the conduction-band bottom. No negative state was found to be stable in the gap.", "Counting from the valence-band top, the study from r²SCAN's energies, in HSE06's gap of 3.7 eV, has (+1/0) at 2.87 eV. That puts (+1/0) 0.82 eV below HSE06's conduction-band bottom.", "At a charge of +1, it has 2 O at 1.10 to 1.30 Å. At a charge of 0, with one unpaired electron and 77% of the atoms' spin on one Mo, it has 1 O at 0.98 Å, and one O atom has moved 0.9 Å off its site.", "At a charge of 0, DD-RSH-CAM leaves a force of 1.3 eV/Å, net of any in the perfect cell, on an atom, so that state might gain up to some tenths of an eV by relaxing.", "Another form of this crystal is 1 meV per atom lower, so this one may be unstable to a distortion that this supercell can't hold.", "The remaining notes are on the crystal's structure and ground state.", "The ground state's band edges weren't searched for again with spin–orbit coupling, so its gap with that may be too wide.", "Without spin–orbit coupling, a wide gap in r²SCAN of an oxide of Bi is typically within about 10% of the measured edge of absorption."]}, "run_times": {"this_property": ["Our DFT code, r²SCAN DFPT permittivity and Born charges with their ground state (68 atoms, 20 k-points, further k-points of its own for the field's response): 2.1 min on 16 vCPUs (AMD EPYC).", "Our DFT code, RPA@r²SCAN dielectric matrix at one q-point with its ground state (68 atoms, 1 k-point, 4,005 empty bands, 100 eV screening cutoff): 6.5 min on 16 vCPUs (AMD EPYC).", "Our DFT code, DD-RSH-CAM single point (68 atoms, 6 k-points): 4.7 min on 32 vCPUs (AMD EPYC).", "Our DFT code, DD-RSH-CAM's screened stand-in single point with band energies (68 atoms, 6 k-points, bands at 3 k-points): 7.3 min on 32 vCPUs (AMD EPYC).", "Our DFT code, r²SCAN single point (68 atoms, 12 k-points): 19 s on 16 vCPUs (AMD EPYC).", "Our DFT code, HSE06 single point with band energies (68 atoms, 6 k-points, bands at 3 k-points): 7.0 min on 32 vCPUs (AMD EPYC).", "Our DFT code, r²SCAN single point with band energies (68 atoms, 24 k-points, bands at 4 k-points): 31 s on 16 vCPUs (AMD EPYC).", "Our DFT code, r²SCAN DFPT Γ-point phonons, permittivity and Born charges with their ground state (68 atoms, 20 k-points, further k-points of its own for the field's response): 13 min on 16 vCPUs (AMD EPYC).", "pydefect, finite-size charge corrections, 13 runs: 2 to 4 s each on 4 vCPUs, summing to 38 s.", "Its runs, timed or not, include those on the perfect crystal, and the semilocal search for the defect's structures."]}}